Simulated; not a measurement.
{"formula": "LiNbO3", "space_group": "R3c", "property": "point defect", "of": {"defect": "Ce on Li's site"}, "method": {"name": "HSE06 supercell at one k-point, with the atoms relaxed from where r²SCAN left them after a search in PBEsol, and corrected for its size, with r²SCAN's changes of energy in a larger supercell of 190 atoms", "program": "VASP 6.6.1, with our DFT code for the band gap and the permittivities, and pydefect 0.10.1 for the correction", "known_error": "Levels of a 4f shell weren't checked against measurement, but in r²SCAN Eu's lay 1.1 and 2.9 eV nearer the valence band, in two crystals, than an empirical model of spectra puts them; those tests had no larger supercell and no relaxation in the hybrid."}, "notes": ["Charges from +4 to +1 were calculated, in a supercell of 80 atoms whose images lie 10.3 Å apart. There, at one mean-value k-point, away from Γ, VASP relaxed 13 defect structures with PBEsol, and then, with r²SCAN, the best at each charge that the defect held. A relaxation stops, often at its first step in the second functional, once it is predicted to gain under 4 meV more in the first or 8 meV in the second, and that gain is counted. One that runs out of steps may have up to 50 meV left. The size correction (after Kumagai and Oba) uses a static permittivity of 24 to 39 by axis.", "Each charge's spin was chosen in PBEsol, at a k-point that splits degenerate levels, so a higher one may be the true one. Only the nearest neighbours are listed, so longer bonds may be left out.", "The remaining notes are on the crystal's structure and ground state.", "In a wide-gap oxide of Ti, V, Nb, Ta, Mo or W, the gap in r²SCAN is typically 0 to 15% below the measured edge of absorption, by our tests."], "caution": "Some of these results are doubtful; see the notes after them.", "structure": {"cell": {"a": 5.137, "c": 13.885}, "sites": [["Li", "6a", 0, 0, 0], ["Nb", "6a", 0, 0, 0.2178], ["O", "18b", 0.0448, 0.3436, 0.2808]], "relaxed_in": "r²SCAN", "starting_structure": "a measured one from the Crystallography Open Database"}, "values": {"host_band_gap_eV": 5.12, "stable_charges": [4, 3, 2, 1, 0], "further_charges_may_be_stable": true, "transition_levels": [{"charges": "+4/+3", "above_valence_band_eV": 0.54, "below_conduction_band_eV": 4.59}, {"charges": "+3/+2", "above_valence_band_eV": 2.88, "below_conduction_band_eV": 2.24}, {"charges": "+2/+1", "above_valence_band_eV": 4.33, "below_conduction_band_eV": 0.8}, {"charges": "+1/0", "above_valence_band_eV": null, "below_conduction_band_eV": null}], "capture_of_a_carrier": {"charge_before": 2, "captures": "hole", "zero_phonon_line_eV": 2.88, "relaxation_energy_eV": 0.97, "mean_phonon_energy_meV": 69, "huang_rhys_factor": 14.1, "classical_barrier_to_nonradiative_capture_eV": 0.94, "emission_peak_if_radiative_eV": 1.91, "emission_width_at_300_K_eV": 0.65}}, "ground_state": {"method": "r²SCAN", "program": "our DFT code", "energy_above_hull_meV_per_atom": 0, "magnetic_order": "none"}, "notes_on_the_results": {"notes": ["VASP then relaxed the perfect cell and four of the defect's structures in HSE06, on the same lattice. The perfect cell's atoms moved by up to 0.03 Å, which gained 0.18 eV, and the defect's structures were given the same moves beforehand. The valence-band top is the perfect cell's highest level, moved by r²SCAN's step from its k-point to the true top. The gap of 5.12 eV is HSE06's by our DFT code on r²SCAN's structure, plus the 0.09 eV by which relaxing widened it at the cell's k-point.", "With r²SCAN, VASP also relaxed the states that are stable or nearly so in a larger supercell, of 190 atoms whose images lie 13.7 Å apart, and corrected them likewise. That changed their energies by +0.23 eV at +4, +0.25 eV at +3, +0.11 eV at +2 and +0.04 eV at +1. HSE06 wasn't run in that cell, and its energies at those charges are given the same changes. A still larger cell might move a level by up to as much again, either way.", "As the Fermi level rises through the gap, the defect's charge goes from +4 to +3, then +2, then +1, then 0. (+4/+3) lies 0.54 eV above the valence-band top and 4.59 eV below the conduction-band bottom. (+3/+2) lies 2.88 eV above the valence-band top and 2.24 eV below the conduction-band bottom. (+2/+1) lies 4.33 eV above the valence-band top and 0.80 eV below the conduction-band bottom. (+1/0) isn't settled: at a charge of 0, a further electron may well be held like the one before it, but this method can't show by how much. It isn't known whether the defect can turn negative.", "Counting from the valence-band top, the study from r²SCAN's energies, in HSE06's gap of 5.03 eV on r²SCAN's structure, has (+3/+2) at 3.17 eV; (+2/+1) at 4.61 eV; (+1/0) not settled.", "At a charge of +3, it has 6 O at 2.13 to 2.41 Å, where Li had 6 O at 2.07 to 2.25 Å, and lies 0.4 Å off the site. At a charge of +2, with one unpaired electron and 94% of the atoms' spin on one Ce, it has 6 O at 2.23 to 2.55 Å, where Li had 6 O at 2.07 to 2.25 Å, and lies 0.5 Å off the site. At a charge of +4, with one unpaired electron and 73% of the atoms' spin on one O, it has 6 O at 2.12 to 2.46 Å, where Li had 6 O at 2.07 to 2.25 Å, and lies 0.5 Å off the site. At a charge of +1, with two unpaired electrons and 60% of the atoms' spin on one Ce and one Nb, it has 7 O at 2.23 to 2.71 Å, where Li had 6 O at 2.07 to 2.25 Å, and lies 0.6 Å off the site.", "The defect's own relaxation in HSE06 gained 0.67 eV at +4, 0.10 eV at +3, 0.05 eV at +2 and 0.03 eV at +1. At a charge of +1 a carrier has a wide orbital, which in so small a cell gains up to 0.15 eV too much by exchange with itself, so it may be bound that much less.", "At a charge of +2 the defect can capture a hole from the valence-band top, which frees 2.88 eV. The atoms then move, by 2.0 amu^½ Å in mass-weighted distance, and give 0.97 eV to phonons, so the emission peaks at 1.91 eV. Of that relaxation, 0.38 eV is the correction for the cell's size, mostly for the ions' polarisation beyond it. The motion and its forces are only those within the cell. By the forces that set off that motion, the phonons' mean energy is 69 meV, and so the Huang–Rhys factor is 14. That makes the band 0.61 eV wide at half its height in the cold, and 0.65 eV at 300 K. The two states' parabolas cross 0.94 eV up, which is the classical barrier to capture without light. Any error in HSE06's gap passes into these energies. Stiff modes rule the phonons' mean energy, so the Huang–Rhys factor is a lower bound. This isn't the light of a transition within Ce's own d or f shells, which wasn't calculated. In our one test, HSE06 put the emission of C in GaN 0.6 eV too low.", "Where Ce has a partly filled d or f shell, its levels are less sure, since its starting structures and spins are r²SCAN's, and a hybrid too can misplace such a shell. Spin–orbit coupling is left out, though it is strong in the f shell of Ce.", "In the study in r²SCAN, the last hole at a charge of +4 is bound hardly more deeply, if at all, than one that traps itself in the perfect crystal, which gains 0.73 eV with its self-interaction avoided. So it may belong or pass to the host, and that charge may not be stable. In such a compound of Nb, HSE06's gap may be too wide as well as too narrow, and the levels' depths err with it."]}, "run_times": {"this_property": ["Our DFT code, r²SCAN single point (10 atoms, 108 k-points): 6 s on 4 vCPUs (AMD EPYC).", "Our DFT code, HSE06 single point with band energies (10 atoms, 4×4×4 k-mesh, bands at 5 k-points): 23 s on 16 vCPUs (AMD EPYC).", "Our DFT code, r²SCAN single point with band energies (10 atoms, 6×6×6 k-mesh, bands at 4 k-points): 8 s on 4 vCPUs (AMD EPYC).", "Our DFT code, r²SCAN DFPT Γ-point phonons, permittivity and Born charges with their ground state (10 atoms, 108 k-points, 108-point k-mesh for the density and further k-points of its own for the field's response): 26 s on 4 vCPUs (AMD EPYC 9R45).", "pydefect, finite-size charge corrections, 27 runs: 2 to 4 s each on 4 vCPUs, summing to 67 s.", "Its runs, timed or not, include those on the perfect crystal, and the semilocal search for the defect's structures."]}}